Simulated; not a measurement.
{"formula": "Sc3Al4", "space_group": "Immm", "property": "relaxed structure and formation energy", "method": {"name": "r²SCAN", "program": "dft", "known_error": "On alloys and other crystals with few anions or none in our tests, it missed measured formation enthalpies by 0.05 eV per atom and volumes by 1.5% on average. Its competing phases and elements may have used any of our builds. Put on one zero, their energies agreed within 0.13 meV per atom in nine of ten, but about one magnetic run in fifty ended in another state."}, "notes": ["The hull is built from a list of measured and predicted phases of these elements, in the same method. Most of those were relaxed by a learned potential and then loosely by DFT, which in a few left the potential's cell as it was.", "In our tests the cohesive energies of 22 transition metals missed by 0.4 eV per atom on average, and a compound carries its elements' errors in proportion.", "The states at the Fermi level are averaged over about 0.1 eV.", "A label such as Sc1 counts that element's sites, in the structure's order.", "The formation energy is relative to hcp Sc (ferromagnetic in r²SCAN, unlike the real metal; the moments lower that metal by about 40 meV per Sc atom) and fcc Al.", "Our list of phases has no other structure of this formula, so none was compared."], "caution": "Some of these results are doubtful; see the notes after them.", "values": {"formation_energy_eV_per_atom": -0.466, "energy_above_hull_meV_per_atom": 35, "cohesive_energy_eV_per_atom": 4.24, "band_gap_eV": 0.0, "states_at_fermi_level_per_eV_per_atom": 0.51, "unenhanced_sommerfeld_coefficient_mJ_per_K2_per_mol_of_atoms": 1.21, "density_g_per_cm3": 2.99, "volume_Å3_per_atom": 19.29, "magnetic_order": "ferromagnetic", "kind_of_order_is_decided_in_this_method": false, "net_moment_μB_per_formula_unit": 0.97, "dimensions_of_bonding": 3, "is_polar": false, "nearest_neighbours_Å": {"Al–Al": 2.56, "Sc–Al": 2.94}, "neighbours": {"Sc1": "12 Al (8 at 3.02 and 4 at 3.14 Å) and 2 Sc at 3.26 Å", "Sc2": "7 Al (4 at 2.94, 2 at 2.97 and 1 at 2.99 Å) and 6 Sc (2 at 3.26 and 4 at 3.34 Å)", "Al1": "5 Al (1 at 2.56, 2 at 2.61 and 2 at 3.26 Å) and 6 Sc (2 at 2.97 and 4 at 3.02 Å)", "Al2": "4 Al (2 at 2.61 and 2 at 3.26 Å, the nearest two 115° apart) and 7 Sc (4 at 2.94, 1 at 2.99 and 2 at 3.14 Å)"}, "lowest_mixture_of_other_formulas": [{"formula": "ScAl", "space_group": "Pbam", "share_of_atoms": 0.571, "formation_energy_eV_per_atom": -0.479, "structure_is_from": "OQMD"}, {"formula": "ScAl2", "space_group": "Fd-3m", "share_of_atoms": 0.429, "formation_energy_eV_per_atom": -0.53, "structure_is_from": "the Materials Project"}], "energy_above_that_mixture_meV_per_atom": 35}, "structure": {"cell": {"a": 3.259, "b": 4.387, "c": 18.89}, "sites": [["Sc", "2a", 0, 0, 0], ["Sc", "4j", 0.5, 0, 0.3009], ["Al", "4i", 0, 0, 0.4323], ["Al", "4j", 0.5, 0, 0.1424]], "relaxed_in": "r²SCAN", "before_relaxation": {"source": "a guess, made by putting other elements into a known structure and scaling its cell", "space_group": "Immm", "cell": {"a": 3.485, "b": 4.295, "c": 18.693}, "sites": [["Sc", "2a", 0, 0, 0], ["Sc", "4j", 0.5, 0, 0.3048], ["Al", "4i", 0, 0, 0.4324], ["Al", "4j", 0.5, 0, 0.148]]}}, "notes_on_the_results": {"notes": ["DFT reaches this structure both by itself and after a learned potential has taken the relaxation's first steps. No distortion of lower symmetry was looked for, except any that an order of spins or orbitals brings, so the crystal may be unstable against one.", "The magnetic order is undecided, since the lowest states are too close to rank with confidence. DFT often gives a metal weak moments that the real one lacks, so this one's may not be real."]}, "run_times": {"relaxation_and_ground_state": ["The learned potential PET-MAD, first guess at the structure, which DFT may not use (7 atoms): 13 s on 4 vCPUs (AMD EPYC).", "r²SCAN single point, 8 runs (7 atoms): from 7 s (80 k-points, spin-polarised) to 23 s (336 k-points, spin-polarised, light settings) on 4 vCPUs (AMD EPYC), summing to 96 s.", "r²SCAN single point, 11 runs (spin-polarised): from 7 s (14 atoms, 168 k-points, light settings) to 24 s (14 atoms, 196 k-points, light settings) on 16 vCPUs (AMD EPYC), summing to 2.6 min.", "r²SCAN relaxation, 2 runs (7 atoms, spin-polarised): 10 s (336 k-points, 4 steps) and 10 s (128 k-points, 5 steps) on 16 vCPUs (AMD EPYC).", "r²SCAN relaxation (7 atoms, 120 k-points, spin-polarised, 3 steps): 8 s on 4 vCPUs (AMD EPYC).", "r²SCAN single point with band energies (7 atoms, 720 k-points, bands at 282 k-points, spin-polarised): 15 s on 16 vCPUs (AMD EPYC).", "Together these used 60 vCPU-minutes."]}}